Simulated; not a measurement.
{"formula": "HgCd4Te5", "space_group": "R3m", "property": "refractive index and optical absorption", "method": {"name": "r²SCAN+rVV10 by independent particles, moved to HSE06's gap, without excitons, local fields, phonons or spin–orbit coupling", "program": "dft", "known_error": "In our tests on 54 crystals with direct gaps over 1.2 eV, it missed the refractive index measured below the gap by 3% on average, while Abbe numbers were about a quarter too high, and absorption near the edge was often only half the measured."}, "notes": ["The onsets share the error of HSE06's gap. In our tests on 150 semiconductors to which it gave 1 to 4 eV, HSE06 missed the measured gap by 0.3 eV on average, and was up to about 1 eV too narrow in ionic ones.", "The remaining notes are on the crystal's structure and ground state.", "The ground state's two gaps alone don't show whether spin–orbit coupling has inverted the bands.", "Without spin–orbit coupling, a narrow gap in r²SCAN+rVV10 of a compound of Sb, Te, Hg or Tl can be too wide as well as too narrow.", "With spin–orbit coupling a gap in r²SCAN+rVV10 is usually too narrow, unless the bands are inverted, so it needn't be nearer the real one than the gap without."], "caution": "Some of these results are doubtful; see the notes after them.", "values": {"refractive_index_at_long_wavelengths": 2.84, "electronic_permittivity": 8.08, "refractive_index_at_589_nm": 3.07, "refractive_index_at_589_nm_by_polarisation": {"across c": 3.03, "along c": 3.14}, "birefringence_at_long_wavelengths": 0.04, "birefringence_at_589_nm": 0.102, "abbe_number": null, "onset_of_direct_absorption_at_1_per_μm_eV": 1.08, "onset_above_band_gap_eV": 0.05, "onset_of_direct_absorption_at_10_per_μm_eV": 2.38, "direct_absorption_at_589_nm_per_μm": 6.0, "efficiency_of_an_ideal_solar_cell_0.5_μm_thick_by_direct_absorption_percent": 30.2}, "structure": {"cell": {"a": 4.61, "c": 56.435}, "sites": [["Hg", "3a", 0, 0, 0], ["Cd", "3a", 0, 0, 0.2], ["Cd", "3a", 0, 0, 0.3999], ["Cd", "3a", 0, 0, 0.5999], ["Cd", "3a", 0, 0, 0.8], ["Te", "3a", 0, 0, 0.0501], ["Te", "3a", 0, 0, 0.25], ["Te", "3a", 0, 0, 0.45], ["Te", "3a", 0, 0, 0.6499], ["Te", "3a", 0, 0, 0.85]], "relaxed_in": "r²SCAN+rVV10", "starting_structure": "a calculated one from the Alexandria database"}, "ground_state": {"method": "r²SCAN+rVV10", "program": "dft", "energy_above_hull_meV_per_atom": 2, "magnetic_order": "none"}, "notes_on_the_results": {"notes": ["Every transition is moved up by 0.41 eV, which makes the least direct gap 1.03 eV, as in HSE06. That is also its band gap.", "The transition across r²SCAN+rVV10's least direct gap, at Γ, is allowed: its Kane energy 2|p|²/m is 7.26 eV, as a mean over polarisations (11 across c and 0.00 along c). That is summed over the 2 transitions within about 0.03 eV of the lowest. Another strong transition lies only 0.07 eV higher, and isn't counted.", "The polarisations' onsets lie close together: their spread, from where one reaches 1 per μm to where all do, is 0.07 eV.", "Up to 8 eV, the mean ε₂, smoothed, has peaks of 8.3 at 3.2 eV, 16 at 5.2 eV and 9.3 at 6.5 eV.", "Light of 589 nm lies above the direct gap, so the index there is the real part of a complex one, which we haven't tested and which can change fast with the wavelength. The mean index rises by 0.2578 from 656 to 486 nm, for an Abbe number of 8.0, which doesn't count, since the crystal absorbs at or near those wavelengths.", "Sunlight (AM1.5G) offers 46.5 mA/cm² above the band gap of 1.03 eV, of which a film 500 nm thick on a mirror, with no reflection at its front, absorbs 44.2. With only the radiative loss of a perfect absorber with that gap, a film's efficiency would be 30.2%.", "Spin–orbit coupling, which is left out, narrows the least direct gap by 0.30 eV, and may move the onsets by as much. The absorption at 589 nm could then be much stronger. A solar cell's efficiency could be far from this one."]}, "run_times": {"this_property": ["HSE06 single point (10 atoms, 49 k-points): 19 s on 16 vCPUs (AMD EPYC).", "r²SCAN+rVV10 single point with independent-particle optics, 2 runs (10 atoms, 121 k-points): 76 s (1 k-point for the optics, 18 empty bands) and 12 min (60 empty bands) on 4 vCPUs (Intel Xeon).", "Together these used 57 vCPU-minutes."]}}